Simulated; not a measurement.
{"fragment": "Ta(NH)F4", "formula": "TaHNF4", "face": "ε-TaN(10-11)", "about": "Part of a network of reactions for the thermal atomic layer deposition of TaN on itself. The slab was cut from the crystal at rev-vdW-DF2's lattice (a = 5.210, c = 2.913 Å), and is 9.2 Å thick, with its lowest 58% of atoms held and N outermost. In rev-vdW-DF2 it had the lowest surface energy of 12 endings with the film's own formula, of 4 low-index faces that aren't polar, each in its smallest cell. In rev-vdW-DF2's tests of this slab with Cl, CO and an adatom, a finer k-mesh than the energies' moved an energy of adsorption by up to 0.02 eV (0.7%), a wider cell (where the site was the same) by 0.006 eV (0.3%), and more held layers by 0.03 eV (1.1%), where the percentages are of those energies' mean size. Vibrations are taken on a rigid slab, so by the reduced mass the stretch of a bond to one of its N, other than H's, can be a quarter or more too low. The film is taken to be this form of the crystal, though it may grow in another, or be amorphous.", "method": "Plane-wave PAW DFT. rev-vdW-DF2 made the structures and vibrations, from starts that learned potentials proposed, and r²SCAN+rVV10, optB88-vdW and RPBE are single points on those structures. optB88-vdW is close kin to rev-vdW-DF2, so their agreement shows little, and RPBE has no dispersion, so it binds large fragments too weakly. A star marks what is adsorbed. Each fragment is alone in its cell on a clean face, where a film that grows is crowded and rough. Energies are electronic, with no zero-point energy unless they say so. The slab is Ta48N48, with its lowest 56 atoms held, in a cell of 1.12 nm² by 25 Å, with a dipole correction. Its k-mesh is 2×2 shifted for structures and 3×3 shifted for energies, which are extrapolated from a Gaussian smearing of 0.2 eV. Each energy had a search for lower electronic states. rev-vdW-DF2's also tested for a magnet, and the other methods have spin only where it found one. Free molecules and solids were relaxed in rev-vdW-DF2 too, in cells and meshes of their own, and each method has one cutoff for them and the slab. Atoms count as bonded within 1.22 times the sum of their covalent radii plus 0.1 Å, and hollows of different stacking aren't told apart. Wavenumbers are with the slab held still, so by the reduced mass the stretch of a bond to one of its atoms is too low, by up to about half where that atom is much the lighter.", "search": "The learned potential PET-MAD relaxed 112 starts, which were made by docking it at random sites. It then tried 96 changes to the lowest. Another learned potential relaxed 144 more starts. DFT relaxed 5 of the proposed structures.", "known_errors": ["Against 9 binding energies of H, O and small molecules on Ru, Rh and Ir, derived from measurements, the mean absolute error was 0.33 eV (29% of the mean size) in rev-vdW-DF2, 0.49 (43%) in r²SCAN+rVV10, 0.33 (29%) in optB88-vdW and 0.29 (25%) in RPBE. In rev-vdW-DF2, all of them were too strong. RPBE's error is mostly that of NH₃ and two alkanes, which it binds too weakly or not at all. In rev-vdW-DF2, 7 differences between them of over 0.2 eV (0.61 on average) were 25% off, and 100% had the right sign. So rev-vdW-DF2 missed our pass mark (0.2 eV and 25%, with differences under 50% off and 85% right in sign). Trends between faces are barely tested. No measured case had a halogen, a precursor or a large ligand, or was on Mo or a compound.", "In all 26 whole reactions that were checked against tabulated enthalpies (of metal halides, carbonyls and RuO₄), all four methods put the way from the gaseous precursor to the film too far uphill, by a mean 1.6 to 1.9 eV a molecule (47% to 57% of the mean size). Their spread doesn't show this error, and how it's shared among the steps is unknown.", "A random 75 early fragments were searched again, about three times as hard and from another seed. In rev-vdW-DF2 that found a state over 0.1 eV lower (3% of a mean formation energy) in 6 of them, by at most 0.8 eV. The larger ones among them had had about 50 to 65 starts on PET-MAD, where later ones have 112."], "first_starts_that_became_something_else_on_PET-MAD": {"Ta(NH)F3* + F*": 55, "Ta(NH)F2* + 2 F*": 4, "Ta(NH)F* + 3 F*": 1, "TaF3* + NH* + F*": 1}, "formation_energy_eV": {"reaction": "Ta(solid) + 4 HF(g) + NH3(g) → Ta(NH)F4* + 3 H2(g)", "rev-vdW-DF2": -8.55, "r²SCAN+rVV10": -9.34, "optB88-vdW": -9.04, "RPBE": -6.96, "range": "2.38 eV, 28% of their mean size (0.79 eV without RPBE)", "signs": "agree"}, "in_rev-vdW-DF2": {"bonded": "Ta to 1 N and 2 Ta; F to 1 Ta (×2); N to 2 Ta", "bonds_to_the_slab_Å": {"Ta1–N(s)": [2.12], "Ta1–Ta(s)": [3.01, 3.01], "F2–Ta(s)": [2.13], "F5–Ta(s)": [2.07], "N6–Ta(s)": [2.12, 2.25]}, "own_bonds_Å": {"Ta1–F2": 2.15, "Ta1–F3": 1.9, "Ta1–F4": 1.9, "Ta1–F5": 2.08, "Ta1–N6": 2.02, "N6–H7": 1.03}, "bader_charge_e": -1.1, "bader_charges_e": {"Ta1": 2.68, "F2": -0.74, "F3": -0.64, "F4": -0.65, "F5": -0.71, "N6": -1.42, "H7": 0.37}, "work_function_eV": {"clean": 4.28, "with_it": 5.11}, "d_band_centre_of_the_bonded_atoms_when_clean_eV": 0.9, "largest_move_of_a_slab_atom_Å": 0.15, "wavenumbers_cm-1": "73 84 116 139 142 168 202 213 262 321 352 365 392 446 454 594 630 700 810 1012 3266", "poses_and_their_eV_above_it_on_the_structures_mesh": [["Ta to 1 N and 2 Ta; F to 1 Ta (×2); N to 2 Ta", 0.0], ["Ta to 2 N and 4 Ta; F to 1 Ta (×3); N to 2 Ta", 0.16], ["Ta to 1 N and 2 Ta; F to 1 Ta; N to 2 Ta", 0.37], ["Ta to 2 N and 4 Ta; F to 1 Ta (×2); N to 2 Ta", 0.39]], "structure_Å": "Ta1 0.00 0.00 1.62; F2 -2.03 0.62 1.25; F3 -0.68 -0.03 3.39; F4 1.69 0.31 2.43; F5 -0.98 -1.83 1.48; N6 0.26 1.76 0.67; H7 1.09 2.16 1.14; Ta(s) 0.73 0.65 -1.23; Ta(s) -0.57 -2.00 -0.55; N(s) 1.15 -0.99 0.15; Ta(s) -2.73 0.59 -0.77; Ta(s) -0.56 3.32 -0.52"}, "doubts": ["Some of these results are doubtful; see the notes after them."], "notes_on_the_results": {"doubts": ["In DFT 1 of its 5 starts didn't stay whole, and the lowest of those became Ta(NH)F3* + F*, so this minimum may be a high and short-lived one, whose energy is no guide to how strongly the face binds it."]}, "run_times": ["a search for a fragment's poses with the learned potential PET-MAD (103 atoms): 801 s on 16 vCPUs (Intel Xeon).", "relaxations with a learned potential, and not DFT (103 atoms): 25 s on one shared H100.", "rev-vdW-DF2 relaxation of a slab, 6 runs (96 to 103 atoms): 72 to 395 s each on 16 vCPUs (AMD EPYC, Intel Xeon).", "rev-vdW-DF2 single point on a slab, with a search for lower electronic states, 3 runs (96 to 103 atoms): 51 to 1,028 s each on 16 vCPUs (Intel Xeon).", "r²SCAN+rVV10 single point on a slab, with a search for lower electronic states, 2 runs (96 to 103 atoms): 484 to 514 s each on 16 vCPUs (Intel Xeon).", "optB88-vdW single point on a slab, with a search for lower electronic states, 2 runs (96 to 103 atoms): 73 to 78 s each on 16 vCPUs (AMD EPYC).", "RPBE single point on a slab, with a search for lower electronic states, 2 runs (96 to 103 atoms): 153 to 156 s each on 16 vCPUs (Intel Xeon).", "rev-vdW-DF2 force constants of an adsorbate by finite differences in the DFT code, 2 runs (103 atoms): 343 to 670 s each on 16 vCPUs (AMD EPYC)."]}